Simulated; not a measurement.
{"formula": "Tl3La3US8", "space_group": "R-3m", "property": "effective masses", "method": {"name": "r²SCAN+rVV10 without spin–orbit coupling or phonons, as the bare bands' conductivity masses, averaged over each edge's carriers at 300 K", "program": "The DFT code and BoltzTraP2 26.3.1"}, "notes": ["A carrier's mass is the harmonic mean over directions.", "The distance to the next band is the least at one k-point, among the states within 0.1 eV of the edge.", "The masses are averaged over magnetic domains.", "The moments are held in their order, which a real crystal may have lost at 300 K. Another order, even of nearly the same energy, can halve or double a heavy mass.", "In reality an actinide's 5f bands are much changed by spin–orbit coupling and by correlation, which are left out, so the figures for any edge that is made of them are only a rough guide.", "The remaining notes are on the crystal's structure and ground state.", "A partly filled 5f shell has several states in r²SCAN, and a calculation can end in one that is up to 0.1 eV per atom above the lowest, with another gap and another ranking of the magnetic orders.", "The ground state's moments on uranium are the spins alone, without the orbital moments that spin–orbit coupling brings. The real moments on uranium, and their order, may be quite different, or they may vanish.", "r²SCAN puts the filled 5f levels of uranium too high and the empty ones too low, so the real gap may be much wider than r²SCAN's.", "With spin–orbit coupling a gap in r²SCAN+rVV10 is usually too narrow, so it needn't be nearer the real one than the gap without.", "r²SCAN+rVV10 can choose the wrong magnetic order, or give one to a crystal that really has none."], "caution": "Some of these results are doubtful; see the notes after them.", "structure": {"cell": {"a": 8.436, "c": 22.074}, "sites": [["Tl", "9d", 0.5, 0, 0.5], ["La", "9e", 0.5, 0, 0], ["U", "3a", 0, 0, 0], ["S", "6c", 0, 0, 0.2641], ["S", "18h", 0.1576, 0.8424, 0.0663]], "relaxed_in": "r²SCAN+rVV10", "starting_structure": "a calculated one from the Alexandria database"}, "values": {"electron_mass_mₑ": 23, "electron_masses_by_direction_mₑ": {"in the ab plane": 18, "along c": 49}, "electron_density_of_states_mass_mₑ": 11, "effective_density_of_conduction_states_at_300_K_per_cm3": 9.1e+20, "distance_to_the_next_conduction_band_of_its_spin_eV": 0.17, "hole_mass_mₑ": 9.9, "hole_masses_by_direction_mₑ": {"in the ab plane": 10, "along c": 9.8}, "hole_density_of_states_mass_mₑ": 5.1, "effective_density_of_valence_states_at_300_K_per_cm3": 2.9e+20, "distance_to_the_next_valence_band_of_its_spin_eV": 0.04}, "ground_state": {"method": "r²SCAN+rVV10", "program": "dft", "energy_above_hull_meV_per_atom": 65, "magnetic_order": "antiferromagnetic"}, "notes_on_the_results": {"notes": ["The gap of these bands, 0.88 eV, is well under HSE06's, 2.42, so their edges may be other states than the real ones, or have other shapes.", "The magnetic cell is twice as large as the crystal's primitive cell. That folds the bands, so the next band can be the same one, brought from another wavevector.", "The remaining notes are on the crystal's structure and ground state.", "A distortion to a lower symmetry strains the crystal by up to 0.2%, which is averaged out in the structure that is given.", "The ground state's band edges weren't searched for again with spin–orbit coupling, so its gap with that may be too wide."], "on_the_method": {"known_error": "We have no test on magnets or on bands as narrow as its electrons' and holes', whose masses depend strongly on the functional, and whose real carriers often hop as small polarons."}}, "run_times": {"this_property": ["r²SCAN+rVV10 single point with band energies, 4 runs (30 atoms, 60 k-points, spin-polarised): from 2.9 min (bands at 38 k-points) to 8.3 min (bands at 320 k-points) on 16 vCPUs, summing to 22 min.", "BoltzTraP2, band interpolation and Boltzmann transport (30 atoms, 10 bands, 126 irreducible k-points): 3 s on 4 vCPUs (AMD EPYC).", "Together these used 5.8 vCPU-hours."]}}